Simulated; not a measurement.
{"material": "amorphous SiO₂/largely crystalline HfO₂ with an oxide layer of 50% Mg and 50% W, at 3.6×10¹⁴ cations/cm²", "family": "thinner and thicker dipole layers between amorphous silica and largely crystalline hafnia", "design": {"dopant": "Mg", "codopant": "W", "share": 50, "cations": 4}, "added_cations_1e14_per_cm2": {"Mg": 1.81, "W": 1.81}, "method": "Learned potentials made this structure. NEP89 quenched the two films, and PET-MAD relaxed them, and then, with every mass set to 25 u, melted the middle of the stack at 5000 K, held it at 3200 K for 4.5 ps, cooled it to 1400 K in 9 ps and then to 100 K, and relaxed it. r²SCAN at 500 eV (PAW, Γ point, dipole correction) then relaxed it for up to 12 steps, towards 0.12 eV/Å. Atoms tagged 0 stayed where the potentials put them, and those tagged 2 moved as one body. The undoped stacks' and crystalline oxides' values were calculated beforehand in the DFT code, with the same PAW files. A threshold shift is the vacuum step of a blank, which is the same stack with a layer of HfO₂, less this stack's. The blank's layer has as many cations as this one. What HSE06 adds to the blank is taken from a blank with eight. No cell was tested for whether bonds still join the silica to the hafnia.", "check_against_measurements": "At this dose the method failed its check. With La, Al and Y, mean shifts from the blank were 0.165 V off, where predicting no shift gives 0.166, though the three came out in the measured order. From the stack with no layer, which wasn't the check's zero, they were 0.05 V off. The measured values were interpolated or scaled from other doses, and the other elements and quantities are unchecked at this one. Measured with Mg alone, in other stacks: −0.2 V (Ritzenthaler et al., ICICDT 2015) and −0.5 V (Sato et al., VLSI Symposium 2008), both at unknown doses. No measured shift was compared for W.", "limits": "There is no silicon channel, gate metal or fixed charge, and the layer was put at the interface by hand. The potentials have no explicit long-range electrostatics. PET-MAD's energies favour large dipoles more than r²SCAN's do, so it probably exaggerates differences between layers. The slab's free faces can set its gap. The melt's height is fixed by an assumed volume for each oxide, which the added thickness mostly repeats.", "note": "This is one small glass. Its step scatters from glass to glass by 0.6 to 1.2 V, depending on the layer, so only the mean of many is a prediction. A state's shares are as the DFT code divides it among the atoms, and another division would give other shares.", "zero_of_the_shifts": "The blank only adds HfO₂ to HfO₂, which should shift nothing, yet its vacuum step lies 0.21 ± 0.05 V from that of the stack with no layer, for an unknown cause. So the zero of these shifts is unsure by about that much, and those from the blank were mostly more negative than the measured ones.", "threshold_shift_of_all_cells_V": {"mean": -0.209, "standard_error": 0.069, "cells": 128, "mean_from_the_stack_with_no_layer": 0.004}, "r2SCAN": {"vacuum_step_hafnia_less_silica_eV": -0.259, "slab_gap_eV": 2.623, "highest_filled_state_shares": {"O": 0.96, "Si": 0.0, "Hf": 0.04, "W": 0.0, "Mg": 0.0}, "lowest_empty_state_shares": {"O": 0.39, "Si": 0.01, "Hf": 0.06, "W": 0.53, "Mg": 0.0}, "threshold_shift_V": -1.661, "largest_force_left_eV_per_angstrom": 0.092, "dopants": {"Mg": {"effective_coordination_number": 4.27, "oxygen_bond_angstrom": 2.016, "share_of_its_oxygens_on_Si": 0.44, "share_of_its_oxygens_on_Hf": 0.67}, "W": {"effective_coordination_number": 4.95, "oxygen_bond_angstrom": 1.868, "share_of_its_oxygens_on_Si": 0.25, "share_of_its_oxygens_on_Hf": 0.83}}, "Si_O_Si_bridges": 41, "oxygens_on_one_Si": 14, "O_O_bonds": 0}, "structure_from_the_learned_potentials": {"cell_angstrom": [10.5, 10.5, 28.0], "elements": "O O O O O O O O Si O Si O O O Si O Si O O Si O Si O O Si Si Si O O O Si O O O Si O Si O O O Si O O O O O O O O Si Si Si Si O Si O O O O Si O O Si O Si O Si O O O Si Si Hf O O Hf Hf O O O O Hf O O O O O Hf O Hf O O O O Hf O O Hf O Hf O Hf O O O O O O Hf O O O O Hf Hf Hf O Hf O O Hf O O O Hf O Hf O O O Hf Hf O O Hf O Hf O O O Hf O Hf O O W O Mg O O W O O O Mg O", "tags": "001010101101101100101000000111100101010101101000101000101111001110101011212122221212212111121121211212122211222212112122112122122122112111121211111111111111", "positions_angstrom": [[5.346, 7.885, 5.514], [6.791, 5.822, 5.914], [6.734, 0.77, 10.302], [0.037, 2.566, 6.73], [4.808, 4.292, 11.368], [3.437, 4.273, 8.148], [7.138, 3.034, 11.757], [1.665, 0.792, 5.761], [3.843, 8.854, 12.374], [10.056, 8.41, 12.025], [1.586, 2.216, 6.524], [6.77, 5.787, 12.212], [1.155, 9.448, 10.164], [2.336, 8.826, 7.26], [7.442, 10.145, 9.369], [1.636, 3.511, 9.78], [7.77, 0.373, 6.362], [4.191, 5.452, 5.89], [7.172, 4.833, 9.856], [1.474, 7.513, 7.736], [5.112, 1.582, 12.236], [8.383, 5.905, 6.184], [7.542, 0.557, 7.958], [5.347, 9.317, 7.71], [9.937, 8.491, 5.974], [5.214, 8.133, 8.824], [2.143, 9.734, 5.899], [5.335, 6.46, 16.856], [4.348, 6.006, 13.262], [3.875, 8.433, 9.684], [10.204, 9.673, 10.932], [5.153, 6.782, 7.909], [8.458, 3.424, 8.049], [1.536, 5.186, 11.692], [2.932, 2.97, 8.963], [3.489, 10.282, 11.666], [5.375, 6.476, 6.312], [1.037, 8.58, 14.185], [8.534, 5.994, 7.809], [2.596, 7.897, 11.747], [9.028, 3.075, 6.551], [7.428, 0.391, 12.702], [9.887, 4.949, 9.827], [8.937, 9.77, 6.063], [6.053, 7.206, 14.481], [9.098, 7.178, 5.437], [3.725, 9.862, 5.458], [1.899, 6.135, 6.956], [8.964, 9.765, 9.892], [8.52, 4.809, 8.919], [5.737, 6.784, 12.945], [2.922, 4.879, 6.718], [5.168, 9.394, 6.081], [10.449, 7.977, 7.428], [10.014, 8.373, 13.677], [0.84, 8.941, 5.194], [6.623, 8.67, 9.55], [10.298, 3.215, 11.724], [10.331, 0.466, 11.848], [0.542, 4.219, 10.731], [6.382, 10.398, 5.648], [2.355, 1.893, 7.91], [2.32, 8.319, 10.178], [3.826, 2.009, 9.944], [6.665, 1.455, 11.764], [8.192, 1.866, 5.854], [3.708, 1.418, 11.469], [2.261, 3.598, 5.926], [1.702, 7.131, 9.289], [8.988, 4.465, 5.699], [9.466, 5.807, 15.158], [6.45, 4.449, 11.273], [3.964, 2.522, 22.38], [9.95, 6.715, 13.864], [2.675, 4.276, 22.75], [3.219, 4.346, 12.638], [1.298, 4.274, 21.28], [0.176, 9.525, 20.984], [7.956, 6.018, 20.79], [7.95, 9.519, 20.789], [2.62, 2.356, 12.226], [3.96, 9.522, 22.381], [8.681, 4.568, 14.554], [5.429, 6.023, 20.983], [5.115, 7.772, 22.802], [6.662, 4.024, 18.951], [2.702, 9.523, 20.798], [6.149, 10.194, 17.785], [1.296, 4.174, 19.139], [0.19, 1.892, 13.134], [6.459, 9.536, 15.806], [7.92, 7.771, 22.742], [6.676, 0.945, 19.216], [2.258, 5.822, 14.286], [1.298, 7.775, 21.282], [6.9, 8.436, 18.148], [2.67, 0.773, 22.752], [2.405, 9.538, 18.564], [1.71, 7.758, 19.062], [3.966, 6.022, 22.378], [4.264, 9.922, 18.16], [6.549, 4.274, 21.275], [1.438, 10.113, 16.736], [10.361, 7.775, 22.806], [5.116, 4.273, 22.803], [2.672, 7.776, 22.754], [8.623, 6.69, 16.183], [4.351, 2.57, 17.421], [9.209, 9.522, 22.373], [2.706, 6.026, 20.797], [0.178, 2.525, 20.984], [5.425, 9.525, 20.985], [3.795, 4.45, 19.028], [9.211, 2.524, 22.374], [3.872, 6.803, 15.296], [4.694, 2.285, 15.472], [5.112, 0.774, 22.805], [2.588, 2.762, 18.72], [7.919, 0.775, 22.738], [10.359, 0.774, 22.802], [7.673, 0.229, 14.639], [1.796, 2.961, 16.718], [7.922, 4.276, 22.751], [3.097, 5.33, 16.593], [6.542, 0.774, 21.273], [7.953, 2.532, 20.79], [7.921, 3.067, 15.58], [0.181, 6.026, 20.989], [10.363, 4.272, 22.804], [9.152, 1.692, 14.496], [1.296, 0.774, 21.28], [9.21, 6.022, 22.376], [7.465, 1.253, 16.878], [6.08, 3.862, 16.007], [6.545, 7.774, 21.272], [2.975, 8.248, 16.242], [5.185, 4.567, 17.712], [3.598, 8.751, 13.96], [1.711, 0.876, 19.111], [2.704, 2.52, 20.798], [6.918, 7.604, 16.342], [5.426, 2.525, 20.985], [7.873, 2.492, 18.677], [8.875, 3.391, 17.258], [8.86, 9.109, 14.454], [1.754, 4.322, 15.572], [5.287, 8.136, 12.105], [2.325, 5.878, 18.864], [1.035, 3.525, 14.131], [6.408, 1.836, 14.594], [2.296, 9.865, 15.195], [3.546, 3.592, 14.545], [3.75, 0.475, 15.421], [1.448, 0.603, 14.184], [1.313, 6.777, 12.865], [0.273, 5.297, 16.038]]}, "structure_after_r2SCAN": {"cell_angstrom": [10.5, 10.5, 28.0], "elements": "O O O O O O O O Si O Si O O O Si O Si O O Si O Si O O Si Si Si O O O Si O O O Si O Si O O O Si O O O O O O O O Si Si Si Si O Si O O O O Si O O Si O Si O Si O O O Si Si Hf O O Hf Hf O O O O Hf O O O O O Hf O Hf O O O O Hf O O Hf O Hf O Hf O O O O O O Hf O O O O Hf Hf Hf O Hf O O Hf O O O Hf O Hf O O O Hf Hf O O Hf O Hf O O O Hf O Hf O O W O Mg O O W O O O Mg O", "tags": "001010101101101100101000000111100101010101101000101000101111001110101011212122221212212111121121211212122211222212112122112122122122112111121211111111111111", "positions_angstrom": [[5.346, 7.885, 5.514], [6.791, 5.822, 5.914], [6.741, 0.82, 10.31], [0.037, 2.566, 6.73], [4.853, 4.423, 11.364], [3.437, 4.273, 8.148], [7.177, 3.144, 11.717], [1.665, 0.792, 5.761], [3.899, 8.992, 12.324], [10.194, 8.593, 12.097], [1.586, 2.216, 6.524], [6.86, 5.915, 12.164], [1.176, 9.544, 10.131], [2.336, 8.826, 7.26], [7.455, 10.181, 9.398], [1.622, 3.515, 9.759], [7.77, 0.373, 6.362], [4.191, 5.452, 5.89], [7.168, 4.898, 9.82], [1.474, 7.513, 7.736], [5.158, 1.691, 12.24], [8.383, 5.905, 6.184], [7.542, 0.557, 7.958], [5.347, 9.317, 7.71], [9.937, 8.491, 5.974], [5.214, 8.133, 8.824], [2.143, 9.734, 5.899], [5.448, 6.826, 16.791], [4.507, 6.146, 13.272], [3.877, 8.46, 9.663], [10.268, 9.825, 10.966], [5.153, 6.782, 7.909], [8.458, 3.424, 8.049], [1.578, 5.3, 11.616], [2.932, 2.97, 8.963], [3.527, 10.407, 11.604], [5.375, 6.476, 6.312], [1.157, 8.855, 14.298], [8.534, 5.994, 7.809], [2.622, 8.027, 11.749], [9.028, 3.075, 6.551], [7.5, 0.561, 12.714], [9.896, 4.971, 9.8], [8.937, 9.77, 6.063], [6.224, 7.475, 14.402], [9.098, 7.178, 5.437], [3.725, 9.862, 5.458], [1.899, 6.135, 6.956], [8.98, 9.856, 9.969], [8.52, 4.809, 8.919], [5.866, 6.954, 12.905], [2.922, 4.879, 6.718], [5.168, 9.394, 6.081], [10.449, 7.977, 7.428], [10.16, 8.644, 13.764], [0.84, 8.941, 5.194], [6.636, 8.7, 9.541], [10.351, 3.351, 11.767], [10.439, 0.629, 11.859], [0.58, 4.296, 10.714], [6.382, 10.398, 5.648], [2.355, 1.893, 7.91], [2.328, 8.4, 10.167], [3.87, 2.078, 9.938], [6.703, 1.57, 11.749], [8.192, 1.866, 5.854], [3.751, 1.543, 11.481], [2.261, 3.598, 5.926], [1.692, 7.194, 9.304], [8.988, 4.465, 5.699], [9.581, 6.085, 15.223], [6.486, 4.564, 11.264], [4.128, 3.058, 22.433], [10.053, 6.99, 13.931], [2.839, 4.812, 22.803], [3.279, 4.528, 12.645], [1.463, 4.81, 21.333], [0.341, 10.061, 21.037], [8.12, 6.554, 20.843], [8.115, 10.055, 20.842], [2.675, 2.514, 12.216], [4.125, 10.058, 22.434], [8.835, 4.84, 14.583], [5.594, 6.559, 21.036], [5.279, 8.308, 22.854], [6.78, 4.49, 18.957], [2.867, 10.059, 20.851], [6.351, 10.555, 17.857], [1.435, 4.708, 19.184], [0.33, 2.061, 13.17], [6.565, 9.864, 15.852], [8.085, 8.307, 22.795], [6.806, 1.405, 19.256], [2.36, 6.04, 14.166], [1.462, 8.311, 21.335], [7.058, 8.765, 18.165], [2.834, 1.309, 22.805], [2.59, 10.063, 18.685], [1.866, 8.293, 19.123], [4.131, 6.558, 22.431], [4.444, 10.323, 18.167], [6.714, 4.81, 21.328], [1.676, 10.468, 16.8], [10.526, 8.311, 22.858], [5.281, 4.809, 22.856], [2.837, 8.312, 22.807], [8.715, 6.958, 16.233], [4.437, 2.991, 17.462], [9.374, 10.058, 22.426], [2.871, 6.562, 20.85], [0.343, 3.061, 21.037], [5.59, 10.061, 21.038], [3.918, 4.997, 18.996], [9.375, 3.06, 22.427], [4.013, 7.073, 15.197], [4.852, 2.569, 15.525], [5.277, 1.31, 22.858], [2.708, 3.288, 18.768], [8.084, 1.311, 22.791], [10.524, 1.31, 22.855], [7.774, 0.508, 14.643], [1.86, 3.311, 16.777], [8.086, 4.812, 22.804], [3.315, 5.538, 16.427], [6.707, 1.31, 21.326], [8.117, 3.068, 20.843], [8.055, 3.342, 15.59], [0.346, 6.562, 21.042], [10.528, 4.808, 22.857], [9.278, 1.933, 14.516], [1.46, 1.31, 21.333], [9.375, 6.558, 22.429], [7.546, 1.595, 16.89], [6.225, 4.153, 16.015], [6.709, 8.31, 21.325], [3.088, 8.474, 16.185], [5.303, 4.953, 17.676], [3.738, 8.981, 13.915], [1.883, 1.396, 19.171], [2.869, 3.056, 20.851], [7.042, 7.95, 16.341], [5.591, 3.061, 21.038], [7.978, 2.954, 18.733], [9.005, 3.717, 17.262], [8.98, 9.384, 14.505], [1.882, 4.591, 15.547], [5.326, 8.248, 12.017], [2.452, 6.416, 18.944], [1.167, 3.744, 14.121], [6.534, 2.131, 14.576], [2.48, 10.116, 15.254], [3.661, 3.753, 14.513], [3.937, 0.731, 15.426], [1.616, 0.825, 14.2], [1.264, 6.897, 12.784], [0.442, 5.618, 16.038]]}, "run_times": ["melt and quench of 2 cells with the learned potential PET-MAD, 64 runs (156 atoms): 2,168 to 6,032 s each on 4 vCPUs (AMD EPYC, Intel Xeon).", "r²SCAN relaxation, 128 runs (156 atoms): 76 to 901 s each on 16 vCPUs (AMD EPYC, Intel Xeon).", "HSE06 single point, 4 runs (156 atoms): 387 to 695 s each on 16 vCPUs (AMD EPYC)."]}